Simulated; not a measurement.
{"formula": "LiSr2Be(B2O5)(BO3)", "space_group": "P2_1/c", "property": "effective masses", "method": {"name": "r²SCAN without spin–orbit coupling or phonons, as the bare bands' conductivity masses, averaged over each edge's carriers at 300 K", "program": "The DFT code and BoltzTraP2 26.3.1", "known_error": "We have no test on bands as narrow as its holes', whose masses depend strongly on the functional, and whose real carriers often hop as small polarons, while in our tests the electrons' masses of 12 semiconductors were 8% off HSE06's."}, "notes": ["A carrier's mass is the harmonic mean over directions.", "The distance to the next band is the least at one k-point, among the states within 0.1 eV of the edge.", "A density-of-states mass gives the effective density of states at 300 K, and can lie under the conductivity mass where a band isn't parabolic.", "Coordinates of k are in the reciprocal axes of the conventional cell.", "The remaining notes are on the crystal's structure and ground state.", "The gap in r²SCAN is typically 20 to 30% too narrow, by our tests."], "structure": {"cell": {"a": 8.596, "b": 6.487, "c": 12.884, "beta": 106.9}, "sites": [["Li", "4e", 0.1256, 0.2291, 0.1709], ["Sr", "4e", 0.1409, 0.7444, 0.5728], ["Sr", "4e", 0.4644, 0.6063, 0.3424], ["Be", "4e", 0.1775, 0.5723, 0.8455], ["B", "4e", 0.0966, 0.5481, 0.294], ["B", "4e", 0.239, 0.2319, 0.4859], ["B", "4e", 0.4384, 0.1502, 0.3811], ["O", "4e", 0.0599, 0.5254, 0.7235], ["O", "4e", 0.1406, 0.0719, 0.4398], ["O", "4e", 0.151, 0.6907, 0.3776], ["O", "4e", 0.1913, 0.0093, 0.731], ["O", "4e", 0.2091, 0.1417, 0.0606], ["O", "4e", 0.3625, 0.5286, 0.8426], ["O", "4e", 0.384, 0.2291, 0.9568], ["O", "4e", 0.4407, 0.7344, 0.1518]], "relaxed_in": "r²SCAN", "starting_structure": "a measured one from the Crystallography Open Database"}, "values": {"electron_mass_mₑ": 0.57, "electron_masses_by_direction_mₑ": {"at 5° from [101]": 0.52, "along b": 0.57, "at 18° from [10−1]": 0.64}, "electron_density_of_states_mass_mₑ": 0.56, "effective_density_of_conduction_states_at_300_K_per_cm3": 1.1e+19, "conduction_bottom_at": "Γ", "distance_to_the_next_conduction_band_eV": 0.85, "hole_mass_mₑ": 17, "hole_masses_by_direction_mₑ": {"at 3° from a": 8.8, "along b": 25, "at 3° from the normal to the ab plane": 44}, "hole_density_of_states_mass_mₑ": 15, "effective_density_of_valence_states_at_300_K_per_cm3": 1.5e+21, "valence_top_at": "near k = (0.5, 0.42, 0)", "distance_to_the_next_valence_band_eV": 0.0}, "ground_state": {"method": "r²SCAN", "program": "dft", "energy_above_hull_meV_per_atom": 1, "magnetic_order": "none"}, "run_times": {"this_property": ["r²SCAN single point with band energies, 6 runs (60 atoms, 18 k-points): from 8 s (bands at 1 k-point) to 1.9 min (bands at 320 k-points) on 16 vCPUs (AMD EPYC), summing to 6.9 min.", "BoltzTraP2, band interpolation and Boltzmann transport (60 atoms, 9 bands, 359 irreducible k-points): 3 s on 4 vCPUs (AMD EPYC).", "Together these used 1.8 vCPU-hours."]}}